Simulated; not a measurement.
{"formula": "Pt5CuP", "space_group": "P4/mmm", "property": "relaxed structure and formation energy", "method": {"name": "r²SCAN", "program": "our DFT code", "known_error": "On alloys and other crystals with few anions or none in our tests, it missed measured formation enthalpies by 0.05 eV per atom and volumes by 1.5% on average. Its competing phases and elements may have used any of our builds. Put on one zero, their energies agreed within 0.13 meV per atom in nine of ten, but about one magnetic run in fifty ended in another state."}, "notes": ["A learned potential took the relaxation's first steps, and DFT finished it. No distortion of lower symmetry was looked for, except any that an order of spins or orbitals brings, so the crystal may be unstable against one.", "The values with spin–orbit coupling rest on a further run, with no atom moved. All the others leave it out. In our tests on six compounds, our DFT code and VASP differed by 0.01 eV per atom on average in the coupling's effect on the formation energy.", "The hull is built from a list of measured and predicted phases of these elements, in the same method. Most of those were relaxed by a learned potential and then loosely by DFT, which in a few left the potential's cell as it was.", "In our tests the cohesive energies of 22 transition metals missed by 0.4 eV per atom on average, and a compound carries its elements' errors in proportion.", "The states at the Fermi level are averaged over about 0.1 eV.", "A label such as Pt1 counts that element's sites, in the structure's order.", "The formation energy is relative to fcc Pt, fcc Cu and black P (measured enthalpies usually start from red P or else from white P, which lies higher).", "Our list of phases has no other structure of this formula, so none was compared."], "values": {"formation_energy_eV_per_atom": -0.284, "energy_above_hull_meV_per_atom": 12, "cohesive_energy_eV_per_atom": 5.38, "band_gap_eV": 0.0, "states_at_fermi_level_per_eV_per_atom": 0.71, "unenhanced_sommerfeld_coefficient_mJ_per_K2_per_mol_of_atoms": 1.68, "density_g_per_cm3": 17.11, "volume_Å3_per_atom": 14.84, "magnetic_order": "none", "formation_energy_with_spin_orbit_eV_per_atom": -0.257, "band_gap_with_spin_orbit_eV": 0.0, "states_at_fermi_level_with_spin_orbit_per_eV_per_atom": 0.74, "dimensions_of_bonding": 3, "is_polar": false, "nearest_neighbours_Å": {"Pt–P": 2.43, "Pt–Cu": 2.74}, "neighbours": {"Pt1": "4 Cu at 2.74 Å and 8 Pt at 2.79 Å [cuboctahedron]", "Pt2": "2 P at 2.43 Å (106° apart), 7 Pt (4 at 2.74, 2 at 2.79 and 1 at 2.92 Å) and 2 Cu at 2.79 Å", "Cu": "12 Pt (4 at 2.74 and 8 at 2.79 Å) [cuboctahedron]", "P": "8 Pt at 2.43 Å [PPt₈ cube]"}, "shortest_distances_of_other_pairs_Å": {"Cu–Cu": 3.87}, "lowest_mixture_of_other_formulas": [{"formula": "Pt5P2", "space_group": "C2/c", "share_of_atoms": 0.5, "formation_energy_eV_per_atom": -0.445, "structure_is_from": "the Materials Project"}, {"formula": "Pt3Cu", "space_group": "Cmmm", "share_of_atoms": 0.429, "formation_energy_eV_per_atom": -0.141, "structure_is_from": "Alexandria"}, {"formula": "PtCu", "space_group": "R-3m", "share_of_atoms": 0.071, "formation_energy_eV_per_atom": -0.184, "structure_is_from": "the Materials Project"}], "energy_above_that_mixture_meV_per_atom": 12}, "structure": {"cell": {"a": 3.871, "c": 6.931}, "sites": [["Pt", "1a", 0, 0, 0], ["Pt", "4i", 0, 0.5, 0.289], ["Cu", "1c", 0.5, 0.5, 0], ["P", "1b", 0, 0, 0.5]], "relaxed_in": "r²SCAN", "before_relaxation": {"source": "a calculated one from the Alexandria database", "space_group": "P4/mmm", "cell": {"a": 3.912, "c": 6.977}, "sites": [["Pt", "1a", 0, 0, 0], ["Pt", "4i", 0, 0.5, 0.2893], ["Cu", "1c", 0.5, 0.5, 0], ["P", "1b", 0, 0, 0.5]]}}, "notes_on_the_results": {"notes": ["The relaxed crystal is itself among the listed phases, one built by analogy.", "No lower state came from starting with parallel or opposed spins."]}, "run_times": {"relaxation_and_ground_state": ["The learned potential PET-MAD, first guess at the structure, which DFT may not use (7 atoms): 12 s on 4 vCPUs (Intel Xeon).", "Our DFT code, r²SCAN single point, 12 runs: from 8 s (7 atoms, 100 k-points, spin-polarised) to 27 s (14 atoms, 196 k-points, spin-polarised, light settings) on 4 vCPUs (Intel Xeon), summing to 2.8 min.", "Our DFT code, r²SCAN relaxation (7 atoms, 384 k-points, 5 steps): 12 s on 4 vCPUs (Intel Xeon).", "Our DFT code, r²SCAN single point with band energies (7 atoms, 392 k-points, bands at 205 k-points): 18 s on 4 vCPUs (Intel Xeon).", "Our DFT code, r²SCAN single point with density of states (7 atoms, 216 k-points, 1,728-point k-mesh for the density of states): 18 s on 4 vCPUs (Intel Xeon).", "Our DFT code, r²SCAN+SOC single point with density of states (7 atoms, 216 k-points, 1,728-point k-mesh for the density of states): 10 s on 16 vCPUs (AMD EPYC).", "Together these used 18 vCPU-minutes."]}}